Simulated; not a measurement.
{"formula": "CaNi9Zn2", "space_group": "P4/mbm", "property": "Bader charges", "method": {"name": "r²SCAN, with Bader's analysis of the density", "program": "our DFT code", "known_error": "In our tests on over 100 crystals, our DFT code's and VASP's mean charges of an element differed by 0.01 e in the median, and by about 0.3 e at most, in perchlorates, where our DFT code's match a calculation with all the electrons."}, "notes": ["Sites are numbered by element in the order of the structure's list, and are given only where an element's atoms differ by 0.05 e or more.", "A Bader charge is not an oxidation state: in a salt it's usually smaller, and in an alloy it also counts how the atoms share the space.", "Our own script averages the atoms' charges, and gives any maximum of the density on a bond between two like atoms of a non-metal or metalloid to those atoms.", "Electrons between the atoms, as in an electride, count as an atom's unless the density has a maximum there.", "The remaining notes are on the crystal's structure and ground state.", "r²SCAN can give a metal moments that are too large, or that the real one lacks, and can choose the wrong order."], "structure": {"cell": {"a": 8.009, "c": 4.679}, "sites": [["Ca", "2a", 0, 0, 0], ["Ni", "2c", 0, 0.5, 0.5], ["Ni", "8j", 0.0658, 0.2117, 0.5], ["Ni", "8k", 0.1779, 0.6779, 0.2417], ["Zn", "4g", 0.3819, 0.8819, 0]], "relaxed_in": "r²SCAN", "starting_structure": "a calculated one from the Alexandria database"}, "values": {"mean_charges_e": {"Ca": 1.36, "Ni": -0.21, "Zn": 0.27}, "charges_of_unlike_sites_e": {"Ni1": -0.11, "Ni2": -0.17, "Ni3": -0.29}, "mean_basin_volumes_Å3": {"Ca": 12.2, "Ni": 12.5, "Zn": 12.7}}, "ground_state": {"method": "r²SCAN", "program": "our DFT code", "energy_above_hull_meV_per_atom": 6, "magnetic_order": "ferromagnetic"}, "run_times": {"this_property": ["Our DFT code, r²SCAN single point with Bader charges (24 atoms, 300 k-points, spin-polarised): 2.4 min on 16 vCPUs (Intel Xeon)."]}}